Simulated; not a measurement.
{"title": "On GaF₃(01-12) at its fivefold site, one Ga atom takes 1 PMe₃", "sort": "ligand addition", "process": "A model of a step in thermal atomic layer etching. Materials and reagents are varied systematically, so this pair needn't be a known or workable etch.", "surface": "GaF₃(01-12) at its fivefold site. The reacting atom is one of the top Ga atoms, chosen for its low coordination. It starts with 5 F as neighbours, of which no F is terminal.", "notation": "Each energy is that of its equation's right side less the left, so it's negative where energy is released. What isn't in square brackets is a gas. PMe₃ is trimethylphosphine.", "series": [{"series": "On fluorides and fluorinated surfaces, a metal atom takes 1 PMe₃", "what_changes": "the surface", "here": "GaF₃(01-12) at its fivefold site"}, {"series": "On surfaces of GaF₃, a metal atom takes 1 PMe₃", "what_changes": "the face or the site", "here": "GaF₃(01-12) at its fivefold site"}, {"series": "On the fivefold site of the (01-12) face of a trifluoride of corner-sharing octahedra, a metal atom takes 1 PMe₃", "what_changes": "the compound", "here": "GaF₃"}, {"series": "On GaF₃(01-12) at its fivefold site, one Ga atom takes 1 of a neutral base", "what_changes": "the ligand", "here": "PMe₃"}, {"series": "On GaF₃(01-12) at its fivefold site, one Ga atom takes one PMe₃ after another", "what_changes": "their number", "here": 1}], "method": {"slab": "The slab was cut from the crystal, at r²SCAN+rVV10's lattice, as a stoichiometric and nonpolar one whose ending the learned potential PET-MAD chose. Both its sides were relaxed in r²SCAN+rVV10 before its lowest atoms were held. For this record DFT relaxed all but the 56 held atoms of the slab's 192 (Ga₄₈F₁₄₄), in a periodic cell of 14.21 by 14.21 Å at 86° (2.01 nm²) that is 30 Å high.", "dft": "Plane-wave PAW DFT in our DFT code, with a cutoff of 570 eV (around which the plane waves fade out), the Γ point alone, Gaussian smearing of 0.02 eV and a dipole correction. Each gas is one molecule in a box, at the same cutoff. Structures were converged on r²SCAN+rVV10's own forces, to 0.03 eV/Å unless a doubt says otherwise, by our optimiser, in which a learned potential only chooses the next point. Each energy is then a single point with a search for lower electronic states, magnetic ones included. The values in HSE06-D3(BJ), rev-vdW-DF2, RPBE and ωB97M-V are such single points on r²SCAN+rVV10's structures, and not those methods' own minima or saddles. RPBE has no dispersion term, so can put a state that dispersion binds, as it does a large adsorbed molecule, far too high.", "search": "Each changed surface was searched with the potential PET-MAD-S 1.6, learned from r²SCAN without spin, with D3(BJ) added, in 144 to 480 relaxations from random starts, short hot dynamics, ligands placed anew and hops of anions. Only forms in which every ligand is whole and bonded to the reacting atom, and no other metal atom has moved by over 1.6 Å, were counted. Those counts include a deeper search, from new starts and with more moves of anions, for the surface without its Ga atom and 3 F. The vacancy was also searched without the limit on moves. More starts were then made from these states' forms and their relatives' (with other ligands, or more or fewer, on this slab or a like one), and most were first relaxed and ranked with a second learned potential. Such a start led DFT to the given form of [the surface without its Ga atom and 3 F, with its other metal atoms free to change sites]. This record's counts and times leave out that ranking, and the starts that weren't kept. Molecules' shapes and spins were searched with the learned potential OrbMol-v2. DFT relaxed the lowest one or few of each, and its own lowest is given. A lower form may exist.", "crystal": "The bulk crystal is GaF₃ in the space group R-3c, relaxed in r²SCAN+rVV10, with a 5×5×5 mesh of k-points."}, "known_errors": ["This sort of step hasn't been checked against measurements on surfaces.", "A search with twice the effort and another seed led DFT to a form of one of the changed surfaces over 0.1 eV lower in 11 of 46 repeated cases (by up to 1.33 eV). Those repeats were made without any deeper search. On halides, slabs with 1.5 to 2.1 times the atoms changed 12 cases' energies by 0.076 eV on average (2.1% of their mean size), and by at most 0.22. VASP, on the same structures and where it found the same total moments, changed 26 cases' energies by 0.035 eV on average (1.3% of their mean size), and by at most 0.18. A finer k-mesh changed 24 cases' energies by 0.007 eV on average (0.2% of their mean size), and by at most 0.08.", "With two or more ligands on the atom, one search alone can miss a far lower form. ", "Molecules and crystals passed our check of the changes between like cases, against measured or tabulated enthalpies, which include the vibrations that these energies lack. r²SCAN+rVV10's mean errors, with their shares of the enthalpies' mean size, were 0.17 eV (5%) for 19 sublimations of halides, 0.10 eV (9%) for 13 gaseous dimers and adducts, 0.31 eV (33%) for 9 gas reactions that each exchange two to four F for Cl (half of it from InF₃ alone) and 0.33 eV (35%) for 4 reactions that form gaseous acetylacetonates. In the first two groups its values mostly lie above the enthalpies. On r²SCAN+rVV10's structures the four shares were 4, 8, 50 and 52% in HSE06-D3(BJ); 11, 10, 39 and 46% in rev-vdW-DF2; 43, 42, 41 and 53% in RPBE; 4, 5, 35 and 24% in ωB97M-V.", "Energies are electronic ones, extrapolated to no smearing, with no zero-point, thermal or entropy terms and no spin–orbit coupling. They hold for this slab and coverage, and the slab's size wasn't varied for this case.", "These are differences between minima. No barrier was calculated, nor any decomposition of the ligands, and each gas is the one written molecule, though some would condense or form larger ones."], "values": [{"quantity": "energy to take up the last ligand", "definition": "[the starting surface] + PMe₃ → [the surface with 1 PMe₃ on its Ga atom]", "eV": {"r²SCAN+rVV10": -2.66, "HSE06-D3(BJ)": -2.53, "rev-vdW-DF2": -2.37, "RPBE": -1.23, "ωB97M-V": -2.53}, "agreement": "The 4 methods with dispersion agree on the sign, and span 0.29 eV, or 11% of r²SCAN+rVV10's value. RPBE, without dispersion, has the same sign as r²SCAN+rVV10."}, {"quantity": "energy for the atom to leave with its ligands", "definition": "[the surface with 1 PMe₃ on its Ga atom] → [the surface without its Ga atom and 3 F] + GaF₃(PMe₃)", "eV": {"r²SCAN+rVV10": 5.57, "HSE06-D3(BJ)": 4.98, "rev-vdW-DF2": 4.46, "RPBE": 2.13, "ωB97M-V": 5.38}, "agreement": "The 4 methods with dispersion agree on the sign, and span 1.11 eV, or 20% of r²SCAN+rVV10's value. RPBE, without dispersion, has the same sign as r²SCAN+rVV10."}, {"quantity": "energy for the atom to leave as its plain halide", "definition": "[the starting surface] → [the surface without its Ga atom and 3 F] + GaF₃", "eV": {"r²SCAN+rVV10": 4.76, "HSE06-D3(BJ)": 4.23, "rev-vdW-DF2": 3.73, "RPBE": 2.28, "ωB97M-V": 4.55}, "agreement": "The 4 methods with dispersion agree on the sign, and span 1.03 eV, or 22% of r²SCAN+rVV10's value. RPBE, without dispersion, has the same sign as r²SCAN+rVV10."}, {"quantity": "energy of the whole removal from this site", "definition": "[the starting surface] + PMe₃ → [the surface without its Ga atom and 3 F] + GaF₃(PMe₃)", "eV": {"r²SCAN+rVV10": 2.91, "HSE06-D3(BJ)": 2.44, "rev-vdW-DF2": 2.09, "RPBE": 0.9, "ωB97M-V": 2.85}, "agreement": "The 4 methods with dispersion agree on the sign, and span 0.82 eV, or 28% of r²SCAN+rVV10's value. RPBE, without dispersion, has the same sign as r²SCAN+rVV10."}, {"quantity": "energy of the vacancy's healing", "definition": "[the surface without its Ga atom and 3 F] → [the surface without its Ga atom and 3 F, with its other metal atoms free to change sites]", "eV": {"r²SCAN+rVV10": -1.06, "HSE06-D3(BJ)": -1.05, "rev-vdW-DF2": -1.06, "RPBE": -1.36, "ωB97M-V": -1.1}, "agreement": "The 4 methods with dispersion agree on the sign, and span 0.05 eV, or 5% of r²SCAN+rVV10's value. RPBE, without dispersion, has the same sign as r²SCAN+rVV10."}, {"quantity": "energy of the whole removal from the bulk crystal", "definition": "[one Ga atom's share of the bulk crystal] + PMe₃ → GaF₃(PMe₃)", "eV": {"r²SCAN+rVV10": 1.08, "HSE06-D3(BJ)": 0.74, "rev-vdW-DF2": 0.57, "RPBE": -0.25, "ωB97M-V": 1.06}, "agreement": "The 4 methods with dispersion agree on the sign, and span 0.51 eV, or 47% of r²SCAN+rVV10's value. RPBE, without dispersion, has the opposite sign to r²SCAN+rVV10."}], "notes": ["The energies of leaving and removal are to the vacancy at the atom's own site. Adding the energy of healing gives them once its neighbours have moved."], "states": {"about": "All of these are r²SCAN+rVV10's, unless a key names another method. An atom's number is its place in the cell, and a bonded neighbour is any atom within about 1.3 times the sum of the covalent radii. A slab's gap and edges are those of the whole thin slab at its k-points, surface states and underside included, so they aren't the material's own. Where a molecule has no bound empty level, its LUMO is a state of its box. The dipole is the whole cell's, and is positive where its positive end is on top. Numbers differ from state to state. Positions are those of the reacting atom, its ligands and their bonded neighbours, or of the atoms around a vacancy, with the vacuum along +z.", "each": [{"state": "the starting surface", "formula": "Ga₄₈F₁₄₄", "bonded_neighbours_Å": {"Ga44": "F173 1.83, F96 1.84, F172 1.84, F171 1.85, F175 1.85"}, "bonds_that_tie_it_to_the_surface_Å": {"Ga44": [1.83, 1.84, 1.84, 1.85, 1.85]}, "bader_charges_e": {"Ga44": 2.23}, "gap_eV": {"r²SCAN+rVV10": 4.49, "HSE06-D3(BJ)": 6.03}, "band_edges_from_the_vacuum_eV": {"r²SCAN+rVV10": {"highest_filled": -10.25, "lowest_empty": -5.76}, "HSE06-D3(BJ)": {"highest_filled": -11.43, "lowest_empty": -5.4}}, "dipole_e_Å": 0.0, "positions_Å": "Ga44 1.17 7.77 14.68; F96 -0.48 7.32 15.37; F171 2.97 8.10 14.45; F172 1.01 9.45 15.44; F173 0.60 8.18 12.99; F175 1.55 5.98 14.48"}, {"state": "the surface with 1 PMe₃ on its Ga atom", "formula": "Ga₄₈PC₃H₉F₁₄₄", "other_starts_relaxed_by_dft_lie_higher_by_eV": [0.28], "bonded_neighbours_Å": {"Ga44": "F96 1.92, F171 1.92, F175 1.93, F172 1.93, F173 1.99, P193 2.42"}, "bonds_that_tie_it_to_the_surface_Å": {"Ga44": [1.92, 1.92, 1.93, 1.93, 1.99]}, "ligands'_bonds_to_metal_atoms_Å": ["PMe₃: P193–Ga44 2.42"], "rise_from_its_starting_place_Å": 0.39, "bader_charges_e": {"Ga44": 1.96, "P193": 1.81, "sum over the ligands": 0.47}, "gap_eV": {"r²SCAN+rVV10": 3.55, "HSE06-D3(BJ)": 4.49}, "band_edges_from_the_vacuum_eV": {"r²SCAN+rVV10": {"highest_filled": -8.25, "lowest_empty": -4.71}, "HSE06-D3(BJ)": {"highest_filled": -8.83, "lowest_empty": -4.34}}, "dipole_e_Å": 1.17, "positions_Å": "Ga44 1.29 7.69 15.08; F96 -0.56 7.26 15.30; F171 3.05 8.13 14.45; F172 0.90 9.56 15.33; F173 0.76 8.04 13.19; F175 1.59 5.89 14.46; P193 1.58 7.55 17.47; C194 2.72 6.34 18.17; C195 -0.03 7.23 18.23; C196 2.06 9.16 18.14; H197 2.44 5.34 17.83; H198 2.62 6.38 19.25; H199 3.73 6.58 17.88; H200 -0.38 6.24 17.94; H201 0.08 7.29 19.31; H202 -0.76 7.98 17.91; H203 3.02 9.46 17.73; H204 1.31 9.91 17.91; H205 2.15 9.06 19.23"}, {"state": "PMe₃", "formula": "PC₃H₉", "bader_charges_e": {"P1": 1.6}}, {"state": "the surface without its Ga atom and 3 F", "formula": "Ga₄₇F₁₄₁", "other_starts_relaxed_by_dft_lie_higher_by_eV": [0.08, 0.1, 0.12, 0.19], "bonded_neighbours_Å": {"F170": "Ga40 1.77", "F172": "Ga44 1.72", "F95": "Ga15 1.73", "Ga47": "F180 1.72, F158 1.84, F173 1.89, F166 1.92, F76 1.93", "Ga44": "F172 1.72, F168 1.85, F169 1.89, F98 1.91, F171 1.92", "Ga45": "F179 1.72, F140 1.83, F127 1.86, F148 1.94, F167 1.97", "Ga31": "F174 1.86, F138 1.87, F141 1.90, F139 1.91, F137 1.92, F140 1.94"}, "gap_eV": {"r²SCAN+rVV10": 4.33, "HSE06-D3(BJ)": 5.87}, "dipole_e_Å": 0.64, "positions_Å": "Ga31 8.52 7.81 14.83; Ga44 1.09 4.17 14.93; Ga45 5.00 7.67 15.12; Ga47 1.45 11.27 14.92; F95 12.64 7.85 16.36; F170 0.66 8.26 12.97; F172 1.39 5.84 15.25"}, {"state": "GaF₃(PMe₃)", "formula": "GaPC₃H₉F₃", "bonded_neighbours_Å": {"Ga1": "F4 1.76, F2 1.76, F3 1.76, P5 2.37"}, "bader_charges_e": {"Ga1": 1.91, "F2": -0.75, "F3": -0.75, "F4": -0.75, "P5": 1.79}, "homo_lumo_gap_eV": {"r²SCAN+rVV10": 6.81, "HSE06-D3(BJ)": 7.24}, "positions_Å": "Ga1 7.47 9.89 7.47; F2 8.74 10.66 6.52; F3 6.29 8.99 6.52; F4 6.78 10.91 8.74; P5 8.61 8.19 8.67; C6 10.00 8.84 9.64; C7 7.53 7.33 9.83; C8 9.30 6.93 7.57; H9 9.62 9.57 10.35; H10 10.70 9.33 8.97; H11 10.51 8.04 10.18; H12 8.07 6.55 10.37; H13 7.12 8.05 10.54; H14 6.70 6.89 9.28; H15 8.49 6.48 6.99; H16 9.81 6.15 8.14; H17 9.99 7.40 6.88"}, {"state": "GaF₃", "formula": "GaF₃", "bonded_neighbours_Å": {"Ga1": "F4 1.72, F2 1.72, F3 1.72"}, "bader_charges_e": {"Ga1": 2.07, "F4": -0.69}}, {"state": "the surface without its Ga atom and 3 F, with its other metal atoms free to change sites", "formula": "Ga₄₇F₁₄₁", "other_starts_relaxed_by_dft_lie_higher_by_eV": [0.74, 0.94, 0.95, 1.15, 1.26], "bonded_neighbours_Å": {"F172": "Ga45 1.95, Ga44 1.96", "Ga45": "F95 1.85, F170 1.86, F169 1.90, F172 1.95, F97 1.98, F96 1.99", "F169": "Ga45 1.90, Ga47 1.97", "F170": "Ga45 1.86, Ga40 1.89", "F95": "Ga45 1.85, Ga15 1.92", "Ga15": "F174 1.71, F179 1.89, F99 1.90, F177 1.91, F95 1.92", "Ga31": "F139 1.72, F138 1.84, F137 1.90, F166 1.91, F127 2.01", "Ga16": "F102 1.85, F101 1.87, F100 1.89, F177 1.90, F99 1.91, F98 1.93"}, "gap_eV": {"r²SCAN+rVV10": 4.44, "HSE06-D3(BJ)": 5.98}, "dipole_e_Å": 0.3}]}, "run_times": ["r²SCAN+rVV10 relaxation in our DFT code, with the learned potential PET-MAD choosing the steps, 14 runs (188 to 205 atoms): 59 to 362 s each on 16 vCPUs (AMD EPYC, AMD EPYC 9755, Intel Xeon).", "r²SCAN+rVV10 single point in our DFT code, with a search for lower electronic states, 14 runs (188 to 205 atoms): 98 to 341 s each on 16 vCPUs (AMD EPYC, AMD EPYC 9755, AMD EPYC 9R45, Intel Xeon).", "search for low forms with the learned potential PET-MAD and D3(BJ), 5 runs (188 to 205 atoms): 2,350 to 4,671 s each on 16 vCPUs (AMD EPYC, Intel Xeon).", "search for low forms with the learned potential PET-MAD and D3(BJ) (192 atoms): 2,441 s on 32 vCPUs (Intel Xeon).", "rev-vdW-DF2 single point in our DFT code, with a search for lower electronic states, 4 runs (188 to 205 atoms): 71 to 220 s each on 16 vCPUs (AMD EPYC, AMD EPYC 9755).", "RPBE single point in our DFT code, with a search for lower electronic states, 4 runs (188 to 205 atoms): 50 to 176 s each on 16 vCPUs (AMD EPYC, AMD EPYC 9755).", "HSE06-D3(BJ) single point in our DFT code, with a search for lower electronic states, 2 runs (188 to 192 atoms): 20 to 21 s each on one H200.", "ωB97M-V single point in our DFT code, with a search for lower electronic states (192 atoms): 58 s on one H200.", "HSE06-D3(BJ) single point in our DFT code, with a search for lower electronic states (205 atoms): 1,068 s on 16 vCPUs (Intel Xeon).", "a run of our DFT code that needed more memory (205 atoms): 829 s on 16 vCPUs (AMD EPYC).", "ωB97M-V single point in our DFT code, with a search for lower electronic states, 3 runs (188 to 205 atoms): 59 to 72 s each on one H100.", "search for a molecule's low forms with the learned potential OrbMol-v2, 3 runs (4 to 17 atoms): 16 to 47 s each on 8 vCPUs (AMD EPYC).", "r²SCAN+rVV10 relaxation of a molecule in our DFT code, with the learned potential OrbMol-v2 choosing the steps, 3 runs (4 to 17 atoms): 16 to 30 s each on 16 vCPUs (AMD EPYC).", "r²SCAN+rVV10 single point of a molecule in our DFT code, with a search for lower electronic states, 3 runs (4 to 17 atoms): 29 to 166 s each on 8 vCPUs (AMD EPYC, Intel Xeon).", "rev-vdW-DF2 single point of a molecule in our DFT code, with a search for lower electronic states, 3 runs (4 to 17 atoms): 20 to 40 s each on 8 vCPUs (AMD EPYC, Intel Xeon).", "RPBE single point of a molecule in our DFT code, with a search for lower electronic states, 3 runs (4 to 17 atoms): 10 to 71 s each on 8 vCPUs (AMD EPYC, Intel Xeon).", "HSE06-D3(BJ) single point of a molecule in our DFT code, with a search for lower electronic states, 2 runs (4 to 13 atoms): 23 to 32 s each on 8 vCPUs (AMD EPYC).", "ωB97M-V single point of a molecule in our DFT code, with a search for lower electronic states, 2 runs (4 to 13 atoms): 61 to 83 s each on 8 vCPUs (AMD EPYC).", "HSE06-D3(BJ) single point of a molecule in our DFT code, with a search for lower electronic states (17 atoms): 54 s on 16 vCPUs (Intel Xeon).", "ωB97M-V single point of a molecule in our DFT code, with a search for lower electronic states (17 atoms): 158 s on 16 vCPUs (Intel Xeon).", "HSE06-D3(BJ) single point in our DFT code, with a search for lower electronic states (188 atoms): 21 s on one H100.", "r²SCAN+rVV10 single point of the bulk crystal in our DFT code, with a search for lower electronic states (8 atoms): 5 s on 16 vCPUs (AMD EPYC).", "rev-vdW-DF2 single point of the bulk crystal in our DFT code, with a search for lower electronic states (8 atoms): 5 s on 16 vCPUs (AMD EPYC).", "RPBE single point of the bulk crystal in our DFT code, with a search for lower electronic states (8 atoms): 4 s on 16 vCPUs (AMD EPYC).", "HSE06-D3(BJ) single point of the bulk crystal in our DFT code, with a search for lower electronic states (8 atoms): 56 s on 16 vCPUs (AMD EPYC).", "ωB97M-V single point of the bulk crystal in our DFT code, with a search for lower electronic states (8 atoms): 18 s on one H200."]}